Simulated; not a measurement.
{"formula": "Rb2CuVBr6", "space_group": "P-3m1", "property": "electric field gradients and quadrupole couplings", "method": {"name": "r²SCAN+U+rVV10 (U = 1 eV on V)", "program": "dft", "known_error": "In our tests on 74 crystals, none a known magnet or with a U, 83 quadrupole couplings lay typically 10% from the measured ones, but small ones can be far off, and in four salts with nearly degenerate d orbitals Fe's Mössbauer splittings were mostly 1.6 to 3 times too large."}, "notes": ["The gradients are for atoms at rest. Vzz is the tensor's principal value of largest size. A coupling is the size of eQVzz/h, for the isotope's tabulated quadrupole moment Q (Stone, IAEA, INDC(NDS)-0833, 2021).", "The gradients are those of the magnetic state, whose order, uneven filling of the orbitals or slight distortion can give a site a gradient or an asymmetry that the structure's symmetry forbids. Where it makes a site's atoms differ, the largest is given. An NQR line leaves out the hyperfine field of that order, which would split it.", "The remaining notes are on the crystal's structure and ground state.", "r²SCAN binds monovalent Cu in halides too weakly against divalent Cu and the metal, by 0.3 to 0.5 eV for each Cu atom in our tests against measurement. So it makes the real CuCl, CuBr and CuI unstable, and halides with less Cu too stable.", "r²SCAN+U+rVV10 can choose the wrong magnetic order, or give one to a crystal that really has none."], "caution": "Some of these results are doubtful; see the notes after them.", "structure": {"cell": {"a": 7.356, "c": 6.083}, "sites": [["Rb", "2d", "1/3", "2/3", 0.2493], ["Cu", "1a", 0, 0, 0], ["V", "1b", 0, 0, 0.5], ["Br", "6i", 0.1653, 0.8347, 0.7404]], "relaxed_in": "r²SCAN+U+rVV10 (U = 1 eV on V)", "starting_structure": "a calculated one, made by putting other elements into a structure from the Materials Project or the Crystallography Open Database and relaxing it with the learned potential PET-OMat"}, "values": {"sites": {"Rb": {"Vzz_1e21_V_per_m2": 1.14, "asymmetry": 0.0, "isotope": "87Rb", "quadrupole_coupling_size_MHz": 3.67, "highest_NQR_line_MHz": 1.83}, "Cu": {"Vzz_1e21_V_per_m2": 5.65, "asymmetry": 0.0, "Vzz_axis": "along c", "isotope": "63Cu", "quadrupole_coupling_size_MHz": 30.1, "highest_NQR_line_MHz": 15.0}, "V": {"Vzz_1e21_V_per_m2": 6.32, "asymmetry": 0.0, "isotope": "51V", "quadrupole_coupling_size_MHz": 7.95, "highest_NQR_line_MHz": 1.7}, "Br": {"Vzz_1e21_V_per_m2": 16.3, "asymmetry": 0.94, "isotope": "79Br", "quadrupole_coupling_size_MHz": 121, "highest_NQR_line_MHz": 69.1}}}, "ground_state": {"method": "r²SCAN+U+rVV10", "program": "dft", "energy_above_hull_meV_per_atom": 7, "magnetic_order": "ferromagnetic", "kind_of_order_is_decided_in_this_method": false}, "notes_on_the_results": {"notes": ["By Löwdin's projections, Cu's d orbitals hold 9.82 electrons, and dxy + dx²−y² − (dxz + dyz)/2 − dz² is +0.12, with z along the axis of Vzz. These counts move charge from anions to cations, so they compare only between sites with like neighbours, and to about 0.03 electron. A positive imbalance makes Vzz more positive, but uneven p orbitals, which aren't counted, often outweigh it.", "At Rb, V and Br, a coarser mesh of k-points may change the gradient by up to a quarter, or by 0.04 × 10²¹ V/m² where it is small.", "Where the asymmetry is near 1, Vzz's sign and axis say little.", "The remaining notes are on the crystal's structure and ground state.", "The magnetic order is undecided, since the lowest states are too close to rank with confidence.", "The V ions lie on a symmetry axis and, by a rough count from the net moment, may have their d level partly filled. Uniform strains that split it led to no clearly lower state, but no run started from a Jahn–Teller distortion that alternates from ion to ion. So r²SCAN+U+rVV10 could have missed a gap that needs such a distortion, or an order of the orbitals or charges.", "The electrons with a U may settle in several states, and this is the lowest that a search found in this cell.", "The crystal comes out as a metal with its U, which suits insulators: a U favours moments, and an order of charges or orbitals that would open a gap can be missed."]}, "run_times": {"this_property": ["r²SCAN+U+rVV10 single point with electric field gradients, 2 runs (10 atoms, spin-polarised): 42 s (825 k-points) and 1.9 min (1,694 k-points) on 16 vCPUs (Intel Xeon).", "r²SCAN+U+rVV10 single point (10 atoms, 384 k-points, spin-polarised): 36 s on 16 vCPUs (Intel Xeon).", "Together these used 52 vCPU-minutes."]}}